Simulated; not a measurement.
{"formula": "YAlTeO6", "space_group": "P-31c", "property": "point defect", "of": {"defect": "Te on Al's site"}, "method": {"name": "HSE06 supercell at one k-point, with the atoms held where r²SCAN left them after a search in PBEsol, and corrected for its size", "program": "VASP 6.6.1, with our DFT code for the band gap and the permittivities, and pydefect 0.10.1 for the correction"}, "notes": ["Charges from +3 to +1 were calculated, in a supercell of 72 atoms whose images lie 9.8 Å apart. There, at one mean-value k-point, away from Γ, VASP relaxed ten defect structures with PBEsol, and then, with r²SCAN, the best at each charge that the defect held. A relaxation stops, often at its first step in the second functional, once it is predicted to gain under 4 meV more in the first or 8 meV in the second, and that gain is counted. One that runs out of steps may have up to 50 meV left. The size correction (after Kumagai and Oba) uses a static permittivity of 11.0 to 12.0 by axis.", "VASP then ran HSE06 on three of the defect's structures and on the perfect cell, with the atoms held. Those are the states that were stable in r²SCAN or might become so, and the hybrid hasn't tested any other charge. The valence-band top is the perfect cell's highest level, moved by r²SCAN's step from its k-point to the true top, and the gap of 5.6 eV is HSE06's by our DFT code. These values leave out spin–orbit coupling, which hardly changes the ground state's gap.", "Only the nearest neighbours are listed, so longer bonds may be left out.", "The remaining notes are on the crystal's structure and ground state.", "The gap in r²SCAN is typically 20 to 30% too narrow, by our tests."], "caution": "Some of these results are doubtful; see the notes after them.", "values": {"host_band_gap_eV": 5.64, "stable_charges": null, "transition_levels": [{"charges": "+3/+1", "above_valence_band_eV": 2.64, "below_conduction_band_eV": 3.0}, {"charges": "+1/0", "above_valence_band_eV": null, "below_conduction_band_eV": null}]}, "structure": {"cell": {"a": 5.017, "c": 9.79}, "sites": [["Y", "2b", 0, 0, 0], ["Al", "2c", "1/3", "2/3", 0.25], ["Te", "2d", "2/3", "1/3", 0.25], ["O", "12i", 0.002, 0.3666, 0.1421]], "relaxed_in": "r²SCAN", "starting_structure": "a calculated one from the Alexandria database"}, "ground_state": {"method": "r²SCAN", "program": "our DFT code", "energy_above_hull_meV_per_atom": 0, "magnetic_order": "none"}, "notes_on_the_results": {"notes": ["The study in r²SCAN has these doubts. No charge more negative than +1 was calculated. The defect may rearrange again to take more carriers, so which of those are stable isn't known. The hybrid ran only on its structures, so a level beside a charge of 0 isn't settled here either.", "As the Fermi level rises through the gap, the defect's charge seems to go from +3 to +1, then 0. (+3/+1) lies 2.64 eV above the valence-band top and 3.00 eV below the conduction-band bottom. It takes more than one electron at once (negative U), and there the charge +2 lies 0.18 eV higher. (+1/0) isn't settled: at a charge of 0, its electron might trap itself in so polar a crystal, and no distortion that would trap it was calculated. It isn't known whether the defect can turn negative.", "Counting from the valence-band top, the study from r²SCAN's energies, in the same gap, has (+3/+1) at 2.74 eV; (+1/0) not settled. Not all of that study's levels are settled.", "At a charge of +3, it has 6 O at 1.92 Å, where Al had 6 O at 1.91 Å. At a charge of +1, it has 6 O at 2.04 to 2.21 Å, where Al had 6 O at 1.91 Å.", "HSE06 often makes so wide a gap too narrow, by a few tenths of an eV or, in the widest, by over 2 eV, so levels may lie further from one edge or both than is given, and one just inside the true gap may be missed."], "on_the_method": {"known_error": "This sort of defect wasn't checked systematically, but donors' levels deeper than 0.1 eV were 0.3 eV from measured ones on average, and anion vacancies' 0.5 eV."}}, "run_times": {"this_property": ["Our DFT code, r²SCAN single point (18 atoms, 48 k-points): 6 s on 4 vCPUs (Intel Xeon 6975P-C).", "Our DFT code, HSE06 single point with band energies (18 atoms, 32 k-points, bands at 1 k-point): 27 s on 16 vCPUs (AMD EPYC).", "Our DFT code, r²SCAN single point with band energies (18 atoms, 108 k-points, bands at 4 k-points): 12 s on 4 vCPUs (Intel Xeon 6975P-C).", "Our DFT code, r²SCAN DFPT Γ-point phonons, permittivity and Born charges with their ground state (18 atoms, 48 k-points, further k-points of its own for the field's response): 51 s on 4 vCPUs (AMD EPYC 9R45).", "pydefect, finite-size charge corrections, 16 runs: 2 to 4 s each on 4 vCPUs, summing to 35 s.", "Its runs, timed or not, include those on the perfect crystal, and the semilocal search for the defect's structures."]}}